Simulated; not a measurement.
{"formula": "RbHoS2", "space_group": "R-3m", "property": "Seebeck coefficient against doping and temperature", "of": {"carriers": "holes"}, "method": {"name": "Boltzmann equation at a constant relaxation time, on r²SCAN's bands with spin–orbit coupling and without rVV10", "program": "VASP 6.6.1 and BoltzTraP2 26.3.1", "known_error": "In our only tests with gaps over 1 eV in r²SCAN, on three oxides and TiCoSb, whose gaps reach 2.2 eV, it fell short of all 14 measured coefficients, typically by a third."}, "notes": ["The bands are VASP's, with its own PAW files, since our DFT code can't give spin–orbit coupling with the PAW files that we made to hold 4f in the core. So their gap without the coupling can differ from the ground state's.", "BoltzTraP2 interpolated the bands from 231 k-points that symmetry leaves distinct, and misses further points near the edges by about 1 meV.", "Each mass is that of one parabolic band with as many holes and the same conductivity or Seebeck coefficient.", "The values without an axis are for grains of all orientations side by side.", "While one sign of carrier conducts, the coefficient depends on how the relaxation time changes with energy, and not on its length. The second set of values has scattering in proportion to the density of states, which in doped crystals missed measurements by more, nearly always falling short, and sometimes had the wrong sign.", "Doping only moves the Fermi level in the static crystal's bands, which is crude at 10²¹ per cm³. Phonon drag and polarons are left out, and whether the crystal can be so doped or so heated isn't calculated.", "The remaining notes are on the crystal's structure and ground state.", "Ho is calculated as trivalent, with its 4f electrons held in the core, so their moment and levels are left out. Its PAW file is pslibrary's, regenerated with an added f projector that was set by agreement with VASP.", "The gap in r²SCAN+rVV10 is usually too narrow, but the 4f levels that are left out, above all Pr's and Tb's, can really lie inside a wide gap, and make the real one narrower still."], "caution": "Some of these results are doubtful; see the notes after them.", "structure": {"cell": {"a": 4.016, "c": 22.819}, "sites": [["Rb", "3a", 0, 0, 0], ["Ho", "3b", 0, 0, 0.5], ["S", "6c", 0, 0, 0.231]], "relaxed_in": "r²SCAN+rVV10", "starting_structure": "a measured one from the Crystallography Open Database"}, "values": {"net_doping_per_cm3": [1e+18, 1e+19, 1e+20, 1e+21], "seebeck_coefficient_microvolt_per_K": {"300 K": [503, 311, 155, 47], "600 K": [634, 438, 251, 104], "900 K": [712, 514, 321, 158]}, "seebeck_coefficient_with_scattering_by_density_of_states_microvolt_per_K": {"300 K": [411, 220, 71, 10], "600 K": [533, 337, 157, 31], "900 K": [608, 410, 220, 65]}, "seebeck_coefficient_by_axis_microvolt_per_K": {"a": {"300 K": [505, 312, 157, 46], "600 K": [635, 438, 251, 99], "900 K": [709, 511, 318, 152]}, "c": {"300 K": [483, 288, 120, 85], "600 K": [626, 430, 252, 192], "900 K": [758, 560, 373, 230]}}, "conductivity_over_relaxation_time_1e18_per_ohm_m_s": {"300 K": [0.032, 0.31, 2.7, 20], "600 K": [0.025, 0.24, 2.3, 18], "900 K": [0.02, 0.2, 1.9, 16]}, "conductivity_over_relaxation_time_by_axis_1e18_per_ohm_m_s": {"a": {"300 K": [0.044, 0.44, 3.8, 29], "600 K": [0.035, 0.35, 3.3, 25], "900 K": [0.028, 0.28, 2.7, 22]}, "c": {"300 K": [0.0064, 0.062, 0.48, 2.0], "600 K": [0.004, 0.04, 0.36, 2.9], "900 K": [0.0036, 0.036, 0.35, 3.5]}}, "fermi_level_below_the_valence_band_top_eV": {"300 K": [-0.08, -0.02, 0.06, 0.22], "600 K": [-0.24, -0.12, 0.01, 0.19], "900 K": [-0.43, -0.25, -0.07, 0.15]}, "conductivity_mass_in_electron_masses": {"300 K": [0.89, 0.91, 1.0, 1.4], "600 K": [1.1, 1.2, 1.2, 1.6], "900 K": [1.4, 1.4, 1.5, 1.8]}, "seebeck_mass_in_electron_masses": {"300 K": [1.1, 1.1, 1.4, 1.6], "600 K": [1.5, 1.5, 1.6, 1.9], "900 K": [1.8, 1.8, 1.9, 2.2]}, "highest_power_factor_over_relaxation_time_1e10_W_per_m_K2_s": {"300 K": 7.8, "600 K": 20, "900 K": 39}, "doping_at_that_power_factor_per_cm3": {"300 K": 3e+20, "600 K": 5e+20, "900 K": 1e+21}, "seebeck_coefficient_at_that_power_factor_microvolt_per_K": {"300 K": 103, "600 K": 141, "900 K": 158}, "gap_of_these_bands_eV": 2.61}, "ground_state": {"method": "r²SCAN+rVV10", "program": "our DFT code", "energy_above_hull_meV_per_atom": 0, "magnetic_order_without_4f_moments": "none"}, "notes_on_the_results": {"notes": ["The bands have a gap of 2.61 eV, against a gap of 2.68 eV without spin–orbit coupling. The 4f electrons of Ho are held in the core. That leaves out their moments, which would scatter the carriers, and their levels, which may lie in the gap and trap them.", "Within 0.3 eV of their top, the valence bands have maxima at Γ (one valley) and at Γ (one valley, 0.09 eV lower).", "The highest power factor is sought among the dopings of 10¹⁷ to 10²¹ per cm³ that give the coefficient the carriers' own sign, and leave the Fermi level within 0.5 eV of the gap. At 900 K it is still rising at one of those limits."]}, "run_times": {"this_property": ["VASP, r²SCAN single point, 2 runs (4 atoms): 31 s (49 k-points, light settings) and 31 s (242 k-points) on 4 vCPUs.", "VASP, r²SCAN single point with band energies (4 atoms, 100 k-points, bands at 77 k-points): 57 s on 4 vCPUs (Intel Xeon).", "VASP, r²SCAN+SOC single point with band energies, 3 runs (4 atoms, 100 k-points): from 9.3 min (bands at 50 k-points) to 14 min (bands at 133 k-points) on 4 vCPUs, summing to 33 min.", "BoltzTraP2, band interpolation and Boltzmann transport (4 atoms, 4 bands, 231 irreducible k-points): 5 s on 4 vCPUs (AMD EPYC).", "BoltzTraP2, band interpolation and search for valleys (4 atoms, 4 bands, 231 irreducible k-points): 4 s on 4 vCPUs (AMD EPYC).", "Together these used 2.3 vCPU-hours."]}}